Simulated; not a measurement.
{"formula": "Sc3MgNi4", "space_group": "R-3m", "property": "relaxed structure and formation energy", "method": {"name": "r²SCAN", "program": "dft", "known_error": "On alloys and other crystals with few anions or none in our tests, it missed measured formation enthalpies by 0.05 eV per atom and volumes by 1.5% on average. Its competing phases and elements may have used any of our builds. Put on one zero, their energies agreed within 0.13 meV per atom in nine of ten, but about one magnetic run in fifty ended in another state."}, "notes": ["A learned potential took the relaxation's first steps, and DFT finished it. No distortion of lower symmetry was looked for, except any that an order of spins or orbitals brings, so the crystal may be unstable against one.", "The hull is built from a list of measured and predicted phases of these elements, in the same method. Most of those were relaxed by a learned potential and then loosely by DFT, which in a few left the potential's cell as it was.", "In our tests the cohesive energies of 22 transition metals missed by 0.4 eV per atom on average, and a compound carries its elements' errors in proportion.", "The states at the Fermi level are averaged over about 0.1 eV.", "A label such as Sc1 counts that element's sites, in the structure's order.", "The formation energy is relative to hcp Sc (ferromagnetic in r²SCAN, unlike the real metal; the moments lower that metal by about 40 meV per Sc atom), hcp Mg and ferromagnetic fcc Ni.", "Our list of phases has no other structure of this formula, so none was compared."], "structure": {"cell": {"a": 4.411, "c": 21.555}, "sites": [["Sc", "3a", 0, 0, 0], ["Sc", "6c", 0, 0, 0.2464], ["Mg", "3b", 0, 0, 0.5], ["Ni", "6c", 0, 0, 0.1225], ["Ni", "6c", 0, 0, 0.3734]], "relaxed_in": "r²SCAN", "before_relaxation": {"source": "a calculated one from the Alexandria database", "space_group": "R-3m", "cell": {"a": 4.441, "c": 21.762}, "sites": [["Sc", "3a", 0, 0, 0], ["Sc", "6c", 0, 0, 0.2466], ["Mg", "3b", 0, 0, 0.5], ["Ni", "6c", 0, 0, 0.1228], ["Ni", "6c", 0, 0, 0.3728]]}}, "values": {"formation_energy_eV_per_atom": -0.387, "energy_above_hull_meV_per_atom": 31, "cohesive_energy_eV_per_atom": 4.44, "band_gap_eV": 0.0, "states_at_fermi_level_per_eV_per_atom": 0.63, "unenhanced_sommerfeld_coefficient_mJ_per_K2_per_mol_of_atoms": 1.49, "density_g_per_cm3": 5.4, "volume_Å3_per_atom": 15.13, "magnetic_order": "none", "dimensions_of_bonding": 3, "is_polar": false, "nearest_neighbours_Å": {"Sc–Ni": 2.64, "Mg–Ni": 2.72}, "neighbours": {"Sc1": "8 Ni (2 at 2.64 and 6 at 2.69 Å) and 6 Sc at 3.16 Å", "Sc2": "8 Ni (3 at 2.66, 1 at 2.67 and 4 at 2.74 Å), 3 Mg at 3.07 Å and 3 Sc at 3.16 Å", "Mg": "8 Ni (6 at 2.72 and 2 at 2.73 Å) and 6 Sc at 3.07 Å", "Ni1": "5 Sc (1 at 2.64, 3 at 2.66 and 1 at 2.67 Å), 3 Mg at 2.72 Å and 6 Ni (3 at 3.11 and 3 at 3.18 Å)", "Ni2": "7 Sc (3 at 2.69 and 4 at 2.74 Å), 1 Mg at 2.73 Å and 6 Ni (3 at 3.08 and 3 at 3.11 Å)"}, "lowest_mixture_of_other_formulas": [{"formula": "ScNi2", "space_group": "Fd-3m", "share_of_atoms": 0.375, "formation_energy_eV_per_atom": -0.488, "structure_is_from": "the Materials Project"}, {"formula": "ScNi", "space_group": "Pm-3m", "share_of_atoms": 0.333, "formation_energy_eV_per_atom": -0.466, "structure_is_from": "the Materials Project"}, {"formula": "Sc2Mg3Ni2", "space_group": "Cmmm", "share_of_atoms": 0.292, "formation_energy_eV_per_atom": -0.274, "structure_is_by_analogy": true}], "energy_above_that_mixture_meV_per_atom": 31}, "notes_on_the_results": {"notes": ["The relaxed crystal is itself among the listed phases, one from Alexandria.", "No lower state came from starting with parallel or opposed spins."]}, "run_times": {"relaxation_and_ground_state": ["The learned potential PET-OMat, first guess at the structure, which DFT may not use (8 atoms): 12 s on 4 vCPUs (AMD EPYC).", "r²SCAN single point, 11 runs: from 10 s (8 atoms, 864 k-points) to 18 s (16 atoms, 128 k-points, spin-polarised, light settings) on 4 vCPUs, summing to 2.5 min.", "r²SCAN relaxation (8 atoms, 338 k-points, 4 steps): 14 s on 4 vCPUs (Intel Xeon 6975P-C).", "r²SCAN single point with band energies (8 atoms, 392 k-points, bands at 180 k-points): 20 s on 4 vCPUs (Intel Xeon Platinum 8375C).", "Together these used 13 vCPU-minutes."]}}